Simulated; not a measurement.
{"material": "amorphous Y₀.₇Sc₀.₃O₁.₀₉N₀.₂₇ on Ge", "family": "amorphous insulators on silicon, germanium and other cubic channels", "design": {"channel": "Ge", "host": "Y", "guest": "Sc", "share": 0.3, "nitrogen": 0.2}, "what": "one cell of amorphous Y₀.₇Sc₀.₃O₁.₀₉N₀.₂₇", "formula": "Sc13Y31N12O48", "method": "Quenched from the melt with the learned potential PET-MAD, which also gave the vibrations, and relaxed with its cell in r²SCAN (our DFT code). The gap with vibrations is from one snapshot, so its difference from the gap at rest is noisy. A gap is at Γ. It passes over one filled level for every 20 anions, and up to as many empty ones that are spread over fewer than ten atoms. The optical permittivity is from r²SCAN in VASP.", "check_against_measurements": {"summary": "This method failed its check, against internal photoemission from one group on 12 channels and photoemission from seven groups on silicon. Between channels, a change in the insulator's conduction edge over the channel's valence edge was 0.68 eV off (root mean square), where 0.5 was allowed and predicting no change gives 0.70. A change of insulator was 0.69 eV off for electrons, against 0.64, and 0.87 for holes, against 0.92. Without silica, both were about twice as far off as predicting no change. Against internal photoemission, the conduction edges of insulators other than silica lay 0.5 eV too low on silicon, on average, and 0.5 eV too high on germanium. Barriers for holes were 0.7 eV too high on average, and Al₂O₃'s and HfO₂'s on silicon 0.9 to 2.3 eV too high. Nine of the alloy channels weren't compared, SiGe among them. The channel's gap, which the barrier for electrons subtracts, is unchecked, as are the density, the permittivity and the bonds.", "properties": {}}, "caveats": ["By our own rule, a cell is partly crystallised if its cations' strongest Bragg peak is over half a perfect crystal's. Glassy ones have 0.15 to 0.4 of it, and some lie between.", "The hybrid's gaps of these glasses can miss those of real films by about 2 eV either way. Silica's is 9.9 eV against a measured 8.9 (Afanas'ev and Stesmans, 2000)."], "quench_ps": 13.8, "partly_crystallised": false, "density_g_cm3": 4.517, "optical_permittivity_zz": 4.406, "gap_ev": {"r2scan": 2.691, "hse06": 3.46, "dielectric_dependent_pbe0": 4.014, "dielectric_dependent_pbe0_with_vibrations": 3.749}, "cations": {"Sc": {"anions_around": 5.154, "median_bond_angstrom": 2.097}, "Y": {"anions_around": 6.129, "median_bond_angstrom": 2.303}}, "largest_force_left_ev_angstrom": 0.043, "structure_from_learned_potential": {"lattice_angstrom": [[11.643, 0.0, 0.0], [0.0, 11.643, 0.0], [0.0, 0.0, 11.643]], "sites_fractional": [["O", 0.3295, 0.1378, 0.2062], ["O", 0.6756, 0.1083, 0.6597], ["O", 0.4938, 0.2376, 0.8146], ["Y", 0.0625, 0.8734, 0.8474], ["O", 0.6311, 0.4854, 0.3446], ["O", 0.4779, 0.4363, 0.6311], ["Y", 0.2003, 0.1162, 0.0553], ["Y", 0.1979, 0.3734, 0.9067], ["Y", 0.4599, 0.7552, 0.298], ["O", 0.0952, 0.4157, 0.6293], ["Y", 0.5453, 0.253, 0.6293], ["O", 0.1254, 0.3734, 0.2604], ["N", 0.928, 0.0534, 0.5265], ["Y", 0.0756, 0.6372, 0.6567], ["Y", 0.7459, 0.3308, 0.3526], ["O", 0.3994, 0.9021, 0.1963], ["Sc", 0.3499, 0.1446, 0.8192], ["Y", 0.0007, 0.3591, 0.113], ["O", 0.9312, 0.7948, 0.9855], ["O", 0.426, 0.7722, 0.9495], ["Sc", 0.8022, 0.1837, 0.5587], ["Sc", 0.331, 0.7337, 0.5431], ["Y", 0.4648, 0.2464, 0.1043], ["O", 0.8945, 0.2401, 0.7134], ["N", 0.6608, 0.7765, 0.33], ["N", 0.6813, 0.3789, 0.8181], ["Y", 0.0696, 0.6453, 0.0616], ["O", 0.2423, 0.0279, 0.4727], ["O", 0.0185, 0.5991, 0.4736], ["N", 0.9185, 0.5138, 0.0138], ["Sc", 0.0942, 0.9499, 0.537], ["O", 0.582, 0.1076, 0.0314], ["O", 0.6466, 0.8404, 0.0444], ["O", 0.1167, 0.2267, 0.4536], ["Y", 0.6805, 0.1711, 0.8584], ["O", 0.6802, 0.5876, 0.1026], ["Sc", 0.8967, 0.6379, 0.8886], ["N", 0.811, 0.0117, 0.839], ["O", 0.9487, 0.8128, 0.6999], ["Sc", 0.3987, 0.0732, 0.5163], ["N", 0.8185, 0.9681, 0.2129], ["O", 0.2935, 0.7933, 0.3826], ["O", 0.1794, 0.6625, 0.2114], ["Y", 0.2714, 0.2559, 0.3473], ["Y", 0.0599, 0.4202, 0.4403], ["Sc", 0.7941, 0.7169, 0.6755], ["Sc", 0.6553, 0.6344, 0.4332], ["O", 0.0554, 0.0029, 0.9879], ["O", 0.3232, 0.0232, 0.9383], ["O", 0.413, 0.3717, 0.2467], ["Y", 0.7934, 0.4304, 0.6741], ["O", 0.2242, 0.2465, 0.7453], ["Y", 0.7438, 0.41, 0.9981], ["Y", 0.0641, 0.2122, 0.6342], ["N", 0.4115, 0.2448, 0.4883], ["N", 0.4797, 0.6402, 0.4726], ["O", 0.9037, 0.314, 0.4703], ["Y", 0.2829, 0.4131, 0.6362], ["O", 0.4377, 0.6014, 0.1974], ["O", 0.3245, 0.467, 0.8189], ["O", 0.905, 0.5782, 0.7278], ["O", 0.7384, 0.8701, 0.5917], ["Y", 0.2516, 0.964, 0.2972], ["Sc", 0.5314, 0.6061, 0.6481], ["O", 0.0621, 0.0262, 0.7181], ["O", 0.1682, 0.4798, 0.0562], ["O", 0.2687, 0.6072, 0.6441], ["Y", 0.0912, 0.7267, 0.3613], ["O", 0.6478, 0.3104, 0.1812], ["Sc", 0.7798, 0.873, 0.935], ["Y", 0.4674, 0.9347, 0.0322], ["O", 0.5082, 0.5883, 0.8191], ["Y", 0.2691, 0.5036, 0.2129], ["O", 0.0789, 0.2474, 0.986], ["O", 0.9585, 0.7383, 0.2136], ["O", 0.6908, 0.3263, 0.5414], ["Y", 0.5666, 0.925, 0.6571], ["Y", 0.9881, 0.9232, 0.1601], ["O", 0.4294, 0.0594, 0.6827], ["N", 0.6984, 0.5944, 0.598], ["Y", 0.7469, 0.1433, 0.1458], ["O", 0.4409, 0.7761, 0.6759], ["Y", 0.7186, 0.9494, 0.4017], ["O", 0.8867, 0.2661, 0.2334], ["O", 0.1033, 0.0735, 0.2162], ["O", 0.7446, 0.1434, 0.3839], ["O", 0.1517, 0.7926, 0.5656], ["O", 0.5329, 0.9666, 0.4801], ["Y", 0.3249, 0.6671, 0.8272], ["Sc", 0.5609, 0.4849, 0.1796], ["Y", 0.9495, 0.1417, 0.8895], ["Sc", 0.8678, 0.968, 0.6741], ["O", 0.2681, 0.4478, 0.4297], ["Sc", 0.5035, 0.4159, 0.8459], ["Y", 0.9723, 0.1398, 0.3536], ["O", 0.0673, 0.9117, 0.3617], ["N", 0.1264, 0.691, 0.8642], ["O", 0.3193, 0.2538, 0.9792], ["Y", 0.767, 0.7561, 0.1806], ["Y", 0.5873, 0.6772, 0.9591], ["O", 0.5285, 0.4184, 0.0167], ["Y", 0.4603, 0.4425, 0.4313], ["N", 0.8159, 0.23, 0.9903], ["N", 0.7404, 0.7269, 0.8436]]}, "structure_after_r2scan": {"lattice_angstrom": [[11.58, -0.067, 0.039], [-0.067, 11.58, 0.01], [0.039, 0.01, 11.724]], "sites_fractional": [["O", 0.3319, 0.1374, 0.2025], ["O", 0.6721, 0.107, 0.6622], ["O", 0.4933, 0.237, 0.8143], ["Y", 0.065, 0.8753, 0.847], ["O", 0.6318, 0.4846, 0.3463], ["O", 0.4742, 0.4338, 0.6311], ["Y", 0.201, 0.119, 0.0542], ["Y", 0.1967, 0.3769, 0.9087], ["Y", 0.4633, 0.7581, 0.2987], ["O", 0.0905, 0.4161, 0.6283], ["Y", 0.5415, 0.251, 0.6289], ["O", 0.1254, 0.3715, 0.2614], ["N", 0.9223, 0.048, 0.5227], ["Y", 0.0725, 0.6393, 0.6537], ["Y", 0.7439, 0.328, 0.3548], ["O", 0.4003, 0.8996, 0.192], ["Sc", 0.347, 0.1455, 0.8174], ["Y", 0.0002, 0.3585, 0.1145], ["O", 0.9332, 0.7958, 0.9881], ["O", 0.4276, 0.7735, 0.9458], ["Sc", 0.7995, 0.1811, 0.5591], ["Sc", 0.3311, 0.735, 0.5418], ["Y", 0.4652, 0.2481, 0.1035], ["O", 0.8909, 0.2349, 0.7139], ["N", 0.6654, 0.7757, 0.3319], ["N", 0.6827, 0.3793, 0.8205], ["Y", 0.0706, 0.647, 0.0645], ["O", 0.244, 0.0332, 0.4615], ["O", 0.0177, 0.5986, 0.4723], ["N", 0.9222, 0.5139, 0.0135], ["Sc", 0.0954, 0.9542, 0.5308], ["O", 0.5826, 0.109, 0.0288], ["O", 0.6464, 0.8396, 0.0461], ["O", 0.1144, 0.2249, 0.4557], ["Y", 0.6823, 0.1726, 0.8571], ["O", 0.684, 0.5881, 0.1058], ["Sc", 0.905, 0.6389, 0.888], ["N", 0.8129, 0.0102, 0.84], ["O", 0.9474, 0.8094, 0.707], ["Sc", 0.4007, 0.0703, 0.5113], ["N", 0.8232, 0.9717, 0.2133], ["O", 0.2956, 0.7964, 0.3829], ["O", 0.1805, 0.6628, 0.2138], ["Y", 0.2693, 0.2514, 0.3471], ["Y", 0.0603, 0.419, 0.4398], ["Sc", 0.791, 0.7149, 0.682], ["Sc", 0.6555, 0.6337, 0.435], ["O", 0.0574, 0.0047, 0.9865], ["O", 0.3232, 0.0241, 0.9374], ["O", 0.412, 0.3719, 0.2463], ["Y", 0.7932, 0.4292, 0.6738], ["O", 0.2212, 0.2487, 0.7466], ["Y", 0.7454, 0.4118, 0.9995], ["Y", 0.0622, 0.2139, 0.6343], ["N", 0.4157, 0.2415, 0.4819], ["N", 0.4785, 0.6399, 0.4731], ["O", 0.9026, 0.3108, 0.4713], ["Y", 0.2789, 0.4161, 0.6387], ["O", 0.4407, 0.6033, 0.1999], ["O", 0.3231, 0.4702, 0.8181], ["O", 0.9036, 0.5768, 0.7282], ["O", 0.7382, 0.8678, 0.5973], ["Y", 0.253, 0.9635, 0.2907], ["Sc", 0.528, 0.6045, 0.6478], ["O", 0.0631, 0.0242, 0.7111], ["O", 0.1704, 0.481, 0.0587], ["O", 0.2659, 0.6089, 0.6433], ["Y", 0.0908, 0.7278, 0.361], ["O", 0.6469, 0.3117, 0.18], ["Sc", 0.7814, 0.8701, 0.9371], ["Y", 0.4689, 0.9353, 0.0297], ["O", 0.5087, 0.5892, 0.8185], ["Y", 0.2701, 0.5036, 0.2134], ["O", 0.0789, 0.2483, 0.988], ["O", 0.9601, 0.7385, 0.2144], ["O", 0.6896, 0.3239, 0.5427], ["Y", 0.5654, 0.9268, 0.6565], ["Y", 0.9905, 0.9244, 0.1599], ["O", 0.425, 0.0616, 0.6783], ["N", 0.696, 0.5925, 0.5996], ["Y", 0.7452, 0.1437, 0.1454], ["O", 0.4384, 0.7764, 0.6751], ["Y", 0.725, 0.948, 0.4066], ["O", 0.8843, 0.267, 0.2351], ["O", 0.1036, 0.079, 0.2154], ["O", 0.7399, 0.1415, 0.3858], ["O", 0.1492, 0.796, 0.5623], ["O", 0.5358, 0.9638, 0.48], ["Y", 0.325, 0.6689, 0.8244], ["Sc", 0.5636, 0.4857, 0.1822], ["Y", 0.9499, 0.1433, 0.89], ["Sc", 0.8704, 0.9657, 0.6765], ["O", 0.2664, 0.4432, 0.433], ["Sc", 0.5035, 0.4156, 0.8474], ["Y", 0.9697, 0.1388, 0.3518], ["O", 0.0684, 0.9137, 0.3577], ["N", 0.1232, 0.6902, 0.8636], ["O", 0.3202, 0.2573, 0.9771], ["Y", 0.7687, 0.7555, 0.1806], ["Y", 0.5859, 0.6731, 0.9627], ["O", 0.5292, 0.4245, 0.0163], ["Y", 0.4588, 0.4394, 0.4312], ["N", 0.818, 0.2311, 0.9921], ["N", 0.7426, 0.7221, 0.8504]]}, "run_times": ["r²SCAN and HSE06 on the channel's crystal in our DFT code (8 atoms): 44 s on 16 vCPUs (Intel Xeon).", "melt, quench and vibrations of the glass with PET-MAD, 6 runs (104 atoms): 2,181 to 2,234 s each on 4 vCPUs (AMD EPYC).", "r²SCAN relaxation of the glass in our DFT code, 6 runs (104 atoms): 133 to 477 s each on 16 vCPUs (AMD EPYC, Intel Xeon).", "levels of the glass in our DFT code, once with HSE06 and twice with dielectric-dependent PBE0, 6 runs (104 atoms): 210 to 479 s each on 16 vCPUs (AMD EPYC, Intel Xeon).", "melt and quench of the insulator on the channel with PET-MAD, 10 runs (228 atoms): 838 to 1,680 s each on 16 vCPUs (AMD EPYC).", "r²SCAN relaxation of the stack in our DFT code, 10 runs (228 atoms): 310 to 1,048 s each on 16 vCPUs (AMD EPYC, Intel Xeon)."]}